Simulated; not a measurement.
{"material": "amorphous SiO₂/largely crystalline HfO₂ with an oxide layer of 75% Rb and 25% Y", "family": "dipole layers between amorphous silica and largely crystalline hafnia", "design": {"dopant": "Rb", "codopant": "Y", "share": 25}, "added_cations_1e14_per_cm2": {"Rb": 5.44, "Y": 1.81}, "method": "Learned potentials made this structure. NEP89 quenched the two films, and PET-MAD relaxed them, and then, with every mass set to 25 u, melted the middle of the stack at 5000 K, held it at 3200 K for 4.5 ps, cooled it to 1400 K in 9 ps and then to 100 K, and relaxed it. r²SCAN at 500 eV (PAW, Γ point, dipole correction) then relaxed it for up to 12 steps, towards 0.12 eV/Å. Atoms tagged 0 stayed where the potentials put them, and those tagged 2 moved as one body. The undoped stacks' and crystalline oxides' values were calculated beforehand in the DFT code, with the same PAW files. A threshold shift is the vacuum step of a blank, which is the same stack with a layer of HfO₂, less this stack's.", "check_against_measurements": "This method missed its check: for six elements, differences between mean shifts were 0.32 V off, where 0.25 was allowed and predicting no change gives 0.44. That supports a large change's direction, and not its size. The other quantities are unchecked. No measured shift was compared for Rb. Measured with Y alone, in other stacks: −0.14 V for 0.1 nm of its oxide, and −0.22 V for 0.7 nm (Zheng et al., IEEE Transactions on Electron Devices, 2022).", "limits": "There is no silicon channel, gate metal or fixed charge, and the layer was put at the interface by hand. The potentials have no explicit long-range electrostatics. PET-MAD's energies favour large dipoles more than r²SCAN's do, so it probably exaggerates differences between layers. The slab's free faces can set its gap. The melt's height is fixed by an assumed volume for each oxide, which the added thickness mostly repeats.", "note": "This is one small glass. Its step scatters from glass to glass by 0.6 to 1.2 V, depending on the layer, so only the mean of many is a prediction. A state's shares are as the DFT code divides it among the atoms, and another division would give other shares.", "zero_of_the_shifts": "The blank only adds HfO₂ to HfO₂, which should shift nothing, yet its vacuum step lies 0.26 ± 0.05 V from that of the stack with no layer, for an unknown cause. So the zero of these shifts is unsure by about that much, and those from the blank were mostly more negative than the measured ones.", "threshold_shift_of_all_cells_V": {"mean": -1.668, "standard_error": 0.107, "cells": 122, "mean_from_the_stack_with_no_layer": -1.406}, "r2SCAN": {"vacuum_step_hafnia_less_silica_eV": 0.502, "slab_gap_eV": 3.27, "highest_filled_state_shares": {"O": 0.94, "Si": 0.04, "Hf": 0.01, "Rb": 0.01, "Y": 0.01}, "lowest_empty_state_shares": {"O": 0.67, "Si": 0.27, "Hf": 0.0, "Rb": 0.06, "Y": 0.0}, "threshold_shift_V": -2.003, "largest_force_left_eV_per_angstrom": 0.386, "dopants": {"Rb": {"effective_coordination_number": 4.61, "oxygen_bond_angstrom": 2.833, "share_of_its_oxygens_on_Si": 0.74, "share_of_its_oxygens_on_Hf": 0.39}, "Y": {"effective_coordination_number": 5.64, "oxygen_bond_angstrom": 2.262, "share_of_its_oxygens_on_Si": 0.3, "share_of_its_oxygens_on_Hf": 0.8}}, "Si_O_Si_bridges": 44, "oxygens_on_one_Si": 8, "O_O_bonds": 0}, "structure_from_the_learned_potentials": {"cell_angstrom": [10.5, 10.5, 29.0], "elements": "O Si O O O O Si O O O Si O O O Si O O Si O Si O Si O O O Si O Si Si O Si Si O O O O Si O O O O O Si O O O O O Si Si Si Si O O O O O O O O Si O O Si Si Si O O Si O Si O O Hf O Hf Hf Hf Hf O Hf O Hf Hf O O Hf O Hf O Hf O Hf O O Hf O O O Hf O Hf O O O O O O O O O O Hf O O O O O O O O O O O Hf Hf Hf O Hf O O Hf O O O O Hf O Hf O Hf O O O Rb Rb Rb Rb O Y O O O Y O Rb Rb O", "tags": "01010000100110100100010101110100001000111101111011010101101111101001001111221122122112121211222211111221222112212122211112221221111212111222212111111111111111", "positions_angstrom": [[2.121, 7.28, 5.209], [6.768, 9.047, 9.851], [10.264, 1.556, 7.944], [6.917, 4.323, 14.123], [2.691, 8.242, 7.698], [8.355, 8.876, 6.763], [4.831, 10.38, 6.092], [0.05, 10.174, 5.983], [5.464, 2.721, 12.496], [6.27, 8.581, 8.331], [0.687, 0.964, 6.72], [4.052, 0.12, 12.536], [9.545, 3.436, 9.54], [10.127, 7.461, 5.58], [2.598, 7.455, 10.975], [0.096, 8.623, 7.995], [5.405, 4.219, 6.358], [4.955, 5.482, 10.154], [1.073, 3.748, 7.548], [0.381, 2.865, 8.703], [3.674, 9.359, 5.514], [9.205, 3.817, 11.119], [3.021, 3.514, 5.685], [7.573, 10.289, 16.057], [0.8, 4.905, 5.225], [4.144, 3.505, 12.061], [7.807, 6.59, 13.132], [6.951, 6.052, 14.498], [0.868, 6.426, 5.792], [4.36, 3.999, 10.508], [1.425, 3.586, 5.973], [3.498, 0.993, 8.315], [4.831, 1.484, 5.618], [4.603, 10.494, 7.685], [7.727, 10.282, 9.824], [6.742, 6.724, 6.601], [9.913, 8.779, 6.533], [4.023, 2.496, 7.917], [3.597, 0.753, 9.896], [2.745, 2.618, 12.141], [9.584, 0.622, 14.435], [8.905, 5.41, 11.129], [6.857, 8.356, 6.845], [3.895, 6.644, 10.462], [2.308, 7.053, 12.546], [10.459, 3.13, 11.946], [6.286, 5.592, 11.078], [1.055, 6.288, 7.411], [2.391, 5.472, 13.039], [7.63, 6.408, 11.518], [1.317, 7.613, 8.301], [8.296, 1.014, 15.241], [0.813, 2.128, 5.57], [1.38, 7.233, 9.873], [2.126, 0.716, 7.462], [0.976, 1.891, 16.438], [1.484, 2.692, 9.87], [6.137, 9.443, 5.849], [7.932, 3.092, 11.846], [2.748, 9.046, 10.882], [4.014, 10.106, 11.077], [1.705, 4.891, 11.607], [3.914, 4.838, 12.949], [5.452, 5.758, 6.972], [6.917, 2.996, 13.137], [3.242, 7.932, 6.18], [4.287, 6.706, 6.365], [5.353, 9.296, 10.613], [4.372, 2.923, 6.374], [5.309, 5.519, 8.578], [1.488, 3.315, 11.38], [7.602, 7.786, 10.665], [4.271, 10.006, 20.187], [7.883, 6.085, 18.023], [2.599, 3.59, 21.77], [4.349, 5.004, 22.256], [4.223, 6.005, 18.218], [9.544, 3.519, 19.69], [4.349, 10.252, 22.27], [6.103, 6.116, 21.976], [6.108, 8.461, 19.624], [9.598, 3.587, 21.774], [0.849, 5.002, 22.256], [2.572, 8.64, 19.647], [2.873, 2.084, 18.129], [2.599, 0.864, 21.974], [9.618, 8.788, 19.579], [4.348, 8.878, 23.741], [7.676, 0.586, 18.024], [7.845, 3.629, 23.729], [1.021, 0.874, 18.079], [7.892, 6.043, 15.87], [9.6, 2.336, 23.358], [2.598, 8.838, 21.786], [4.345, 3.632, 23.727], [0.85, 10.25, 22.27], [8.229, 2.087, 16.52], [6.005, 7.021, 18.033], [0.87, 10.016, 20.09], [0.785, 6.115, 18.586], [4.248, 2.224, 15.592], [7.851, 5.002, 22.26], [0.848, 6.436, 23.787], [4.412, 4.772, 16.671], [4.35, 1.193, 23.786], [6.096, 3.592, 21.772], [6.096, 8.84, 21.786], [0.831, 4.776, 20.186], [7.858, 4.723, 20.174], [0.85, 1.192, 23.788], [0.852, 3.631, 23.727], [5.957, 1.912, 18.018], [2.599, 7.583, 23.366], [4.349, 4.751, 19.868], [7.854, 6.436, 23.79], [9.599, 0.859, 21.978], [6.101, 0.865, 21.976], [4.439, 2.234, 20.041], [2.234, 4.655, 18.092], [6.65, 4.441, 18.012], [2.649, 10.046, 18.093], [9.6, 6.114, 21.972], [9.597, 8.836, 21.785], [4.349, 6.438, 23.785], [6.248, 3.319, 19.623], [7.848, 10.25, 22.272], [6.099, 2.34, 23.357], [0.815, 7.512, 20.0], [2.621, 3.39, 19.654], [8.041, 2.191, 19.437], [0.702, 2.307, 19.478], [2.6, 2.341, 23.356], [9.764, 7.372, 17.93], [2.598, 6.117, 21.971], [5.948, 9.89, 18.194], [9.667, 10.316, 18.081], [4.354, 0.76, 18.63], [7.849, 1.191, 23.791], [9.601, 7.583, 23.366], [0.849, 8.878, 23.741], [6.101, 7.585, 23.367], [4.302, 7.516, 19.842], [7.844, 8.876, 23.743], [9.642, 4.79, 18.119], [5.252, 9.466, 14.733], [9.584, 8.421, 15.356], [10.073, 9.772, 10.803], [1.892, 0.586, 14.096], [5.594, 6.772, 14.62], [2.67, 3.468, 16.145], [7.852, 9.972, 20.009], [1.755, 4.978, 14.406], [7.202, 1.799, 14.178], [5.985, 3.264, 16.174], [7.916, 7.461, 19.617], [6.698, 2.126, 9.291], [9.81, 3.926, 15.163], [2.505, 7.182, 18.06]]}, "structure_after_r2SCAN": {"cell_angstrom": [10.5, 10.5, 29.0], "elements": "O Si O O O O Si O O O Si O O O Si O O Si O Si O Si O O O Si O Si Si O Si Si O O O O Si O O O O O Si O O O O O Si Si Si Si O O O O O O O O Si O O Si Si Si O O Si O Si O O Hf O Hf Hf Hf Hf O Hf O Hf Hf O O Hf O Hf O Hf O Hf O O Hf O O O Hf O Hf O O O O O O O O O O Hf O O O O O O O O O O O Hf Hf Hf O Hf O O Hf O O O O Hf O Hf O Hf O O O Rb Rb Rb Rb O Y O O O Y O Rb Rb O", "tags": "01010000100110100100010101110100001000111101111011010101101111101001001111221122122112121211222211111221222112212122211112221221111212111222212111111111111111", "positions_angstrom": [[2.121, 7.28, 5.209], [6.774, 9.201, 9.778], [10.264, 1.556, 7.944], [6.945, 4.507, 13.781], [2.691, 8.242, 7.698], [8.355, 8.876, 6.763], [4.831, 10.38, 6.092], [0.05, 10.174, 5.983], [5.402, 2.827, 12.384], [6.27, 8.581, 8.331], [0.687, 0.964, 6.72], [4.112, 0.269, 12.521], [9.535, 3.525, 9.393], [10.127, 7.461, 5.58], [2.628, 7.591, 10.934], [0.096, 8.623, 7.995], [5.405, 4.219, 6.358], [4.943, 5.596, 10.14], [1.073, 3.748, 7.548], [0.381, 2.865, 8.703], [3.674, 9.359, 5.514], [9.166, 3.997, 10.92], [3.021, 3.514, 5.685], [7.749, 10.453, 15.596], [0.8, 4.905, 5.225], [4.069, 3.6, 12.0], [7.926, 6.77, 12.903], [6.971, 6.247, 14.185], [0.868, 6.426, 5.792], [4.288, 4.139, 10.474], [1.425, 3.586, 5.973], [3.498, 0.993, 8.315], [4.831, 1.484, 5.618], [4.603, 10.494, 7.685], [7.677, 10.473, 9.657], [6.742, 6.724, 6.601], [9.913, 8.779, 6.533], [4.023, 2.496, 7.917], [3.612, 0.847, 9.894], [2.665, 2.725, 12.156], [9.643, 0.743, 13.846], [8.914, 5.585, 10.861], [6.857, 8.356, 6.845], [3.924, 6.793, 10.403], [2.344, 7.187, 12.494], [10.358, 3.349, 11.852], [6.305, 5.752, 10.992], [1.055, 6.288, 7.411], [2.396, 5.619, 12.972], [7.671, 6.583, 11.322], [1.317, 7.613, 8.301], [8.436, 1.173, 14.775], [0.813, 2.128, 5.57], [1.407, 7.296, 9.872], [2.126, 0.716, 7.462], [1.017, 2.112, 15.926], [1.435, 2.717, 9.907], [6.137, 9.443, 5.849], [7.826, 3.274, 11.487], [2.782, 9.175, 10.868], [4.052, 10.22, 11.077], [1.715, 5.005, 11.547], [3.883, 4.905, 12.936], [5.452, 5.758, 6.972], [6.907, 3.167, 12.838], [3.242, 7.932, 6.18], [4.287, 6.706, 6.365], [5.385, 9.425, 10.584], [4.372, 2.923, 6.374], [5.309, 5.519, 8.578], [1.424, 3.436, 11.378], [7.653, 7.976, 10.528], [4.348, 10.43, 19.526], [7.961, 6.391, 17.661], [2.688, 4.037, 21.184], [4.438, 5.451, 21.669], [4.33, 6.294, 17.63], [9.672, 3.89, 19.137], [4.438, 10.698, 21.683], [6.193, 6.563, 21.389], [6.125, 8.858, 19.064], [9.687, 4.033, 21.188], [0.938, 5.448, 21.669], [2.7, 9.035, 19.042], [2.779, 2.376, 17.739], [2.688, 1.311, 21.387], [9.708, 9.1, 19.042], [4.437, 9.324, 23.155], [7.798, 0.839, 17.555], [7.934, 4.075, 23.142], [1.065, 1.164, 17.652], [7.916, 6.274, 15.507], [9.689, 2.782, 22.771], [2.687, 9.285, 21.199], [4.435, 4.079, 23.14], [0.939, 10.696, 21.683], [8.404, 2.274, 16.02], [6.086, 7.332, 17.513], [0.986, 10.414, 19.516], [0.899, 6.472, 17.984], [4.402, 2.036, 15.809], [7.94, 5.449, 21.673], [0.938, 6.883, 23.2], [4.49, 4.902, 16.149], [4.439, 1.64, 23.2], [6.185, 4.038, 21.185], [6.186, 9.286, 21.2], [0.938, 5.2, 19.604], [7.964, 5.178, 19.56], [0.939, 1.638, 23.201], [0.941, 4.077, 23.14], [6.222, 2.186, 17.608], [2.689, 8.03, 22.779], [4.378, 5.176, 19.336], [7.944, 6.882, 23.203], [9.688, 1.306, 21.392], [6.19, 1.311, 21.389], [4.543, 2.665, 19.341], [2.299, 4.95, 17.51], [6.676, 4.737, 17.502], [2.688, 10.353, 17.426], [9.69, 6.561, 21.385], [9.686, 9.282, 21.198], [4.438, 6.884, 23.199], [6.389, 3.623, 19.12], [7.937, 10.696, 21.685], [6.189, 2.786, 22.77], [0.938, 7.905, 19.378], [2.7, 3.778, 19.139], [8.204, 2.558, 18.948], [0.737, 2.668, 19.002], [2.689, 2.787, 22.769], [9.794, 7.671, 17.422], [2.687, 6.563, 21.384], [6.022, 10.191, 17.565], [9.771, 10.568, 17.558], [4.435, 1.197, 17.837], [7.939, 1.637, 23.205], [9.69, 8.029, 22.779], [0.939, 9.324, 23.155], [6.19, 8.032, 22.78], [4.364, 7.874, 19.264], [7.934, 9.323, 23.156], [9.756, 5.114, 17.539], [5.276, 9.533, 14.764], [9.583, 8.525, 14.842], [9.808, 10.437, 11.178], [1.983, 0.295, 14.13], [5.601, 6.945, 14.191], [2.726, 3.56, 15.794], [7.922, 10.37, 19.447], [1.719, 5.189, 14.323], [7.285, 1.946, 13.787], [6.095, 3.442, 15.811], [7.964, 7.876, 19.124], [6.72, 2.292, 9.028], [9.807, 4.212, 14.847], [2.633, 7.496, 17.439]]}, "run_times": ["melt and quench of 2 cells with the learned potential PET-MAD, 64 runs (158 atoms): 3,027 to 5,849 s each on 4 vCPUs (AMD EPYC).", "r²SCAN relaxation, 123 runs (158 atoms): 144 to 1,060 s each on 16 vCPUs (AMD EPYC, Intel Xeon).", "HSE06 single point, 4 runs (158 atoms): 428 to 952 s each on 16 vCPUs (AMD EPYC, Intel Xeon)."]}